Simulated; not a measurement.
{"series": "2 F at the O vacancy of amorphous HfO₂ in a stack of amorphous HfO₂ on amorphous InGaZn₄O₇, by its depth at interface 1, amorphous InGaZn₄O₇ under amorphous HfO₂", "what_changes": "its depth, and with it the local bonds and strain, which differ from site to site", "about": "These values are gathered from the members' own records, and the series may have further members that aren't given here. A pair of members is compared in the methods that have both. The methods disagree on it if two put it in opposite orders, each by more than any stated margin, and it's otherwise too close to tell if one is within that margin. Signs are counted likewise. A percentage is null where the mean size is within the margin. Agreement between methods doesn't show that they're right.", "quantities": [{"quantity": "the binding energy against the free atoms or radicals, in eV, with the Fermi level at mid-gap in amorphous InGaZn₄O₇", "methods_and_checks": ["Plane-wave PAW DFT, with waves that fade out about a cutoff of 510 eV and end at 561, the one k-point (¼, ¼, ¼) and 0.01 eV of Gaussian smearing. The meta-GGA r²SCAN and the screened hybrid HSE06 each relaxed all the atoms, at a fixed lattice. The learned potential PET-MAD proposed the forms. Each defect is in its lowest held charge, and a group such as OH is whole unless a note says otherwise. A layer's band edges are calculated apart, in the same functional on a k-mesh, and lined up by the potential at its inner atoms. They are the bulk material's, and lack a thin layer's confinement, though a monolayer's are those of the lone sheet. A crystal's have r²SCAN's shift from spin–orbit coupling, which nothing else has, and a glass's lie in the tails of its bands. Against 10 measured activation energies of H₂'s reaction with dangling bonds and of the H's loss, with zero-point terms, HSE06 was 0.35 eV off on average (16% of their size). That missed our marks, but beat predicting no change between like cases. The others' mean misses were: HISS 0.36 eV (17%), r²SCAN 0.39 eV (18%). At the Si and Ge of a channel, its barriers counted from H₂ in the gas were on average 0.33 eV too low (21%), and its energies to free an H atom 0.48 eV too high (18%). Some of the measured barriers count from H₂ dissolved in the oxide, which could move that first error by 0.1 eV (6%) either way. Those are all in Si, SiGe, SiC or SiO₂, and no other material's, passivant's or step's energy was checked. r²SCAN's anharmonic X–H stretches were on average 2.6% from 12 measured ones, some of them on free surfaces. That failed our check, as it did no better between like cases than predicting no change. Against 10 measured levels of dangling bonds at Si and SiC under SiO₂, HSE06 was 0.58 eV off on average (28% of the gap). That failed our check, as it did no better between like cases than predicting no change. On Si its +1/0 levels were on average 0.31 eV too low (28%), and its 0/−1 levels 0.13 eV too high (12%). On SiC those of a C adatom over a second-layer C, which may not be the measured centre, were 2.01 eV too high (62%). Against 46 measured levels of main-group defects in bulk crystals, placed in the middle of such stacks' channels, HSE06 gave a value for 43, and was 0.13 eV off on average (7% of the gap). That missed our marks, but beat predicting no change between like cases. Against 24 measured levels of transition metals placed likewise, HSE06 was 0.18 eV off on average (13% of the gap). That passed our check. Against 9 measured levels in insulators, which are less surely assigned, HSE06 gave a value for 7, and was 0.54 eV off on average (8% of the insulator's calculated gap), mostly too low. That missed our marks, but beat predicting no change between like cases. Against 36 measured valence offsets at insulators, HSE06 was 0.73 eV off on average (36% of their size), mostly too low. That missed our marks, but beat predicting no change between like cases. HSE06's isotropic hyperfine couplings were a median of 22% from 9 measured ones. That missed our marks, but beat predicting no change between like cases."], "members": [{"member": "at a depth of 0.2 Å (O236, which was bonded to two Hf and one Zn)", "note": "At mid-gap HSE06 has the charge +2 when bare, and 0 with the passivant. Bare: In HSE06's charge +2 every held start rebonded, so that the defect left the site at which it was made, or spread into the glass. A level to a charge that stayed includes that rearrangement, which needn't be undone when the carrier returns. Bare: In HSE06's charge +1 the stack has rebonded well beyond the defect, and an atom over 5 Å away has moved by over 1 Å. Its energy and levels include that rearrangement.", "HSE06": 4.69, "HISS": 4.87, "r²SCAN": 6.02}, {"member": "at a depth of 1.0 Å (O191, which was bonded to two Hf and one Zn)", "note": "At mid-gap HSE06 has the charge +2 when bare, and 0 with the passivant. Bare: In HSE06's charge +2 every held start rebonded, so that the defect left the site at which it was made, or spread into the glass. A level to a charge that stayed includes that rearrangement, which needn't be undone when the carrier returns.", "HSE06": 5.53, "HISS": 5.63, "r²SCAN": 6.85}, {"member": "at a depth of 1.8 Å (O238, which was bonded to three Hf)", "note": "At mid-gap HSE06 has the charge +2 when bare, and 0 with the passivant. Bare: In HSE06's charge +2 every held start rebonded, so that the defect left the site at which it was made, or spread into the glass.", "HSE06": 5.54, "HISS": 5.63, "r²SCAN": 6.67}], "agreement": {"margin": 0.05, "all methods": {"on_each_member's_sign": {"agree": 3, "disagree": 0}, "on_each_pair's_order": {"agree": 2, "disagree": 0, "too_close_to_tell": 1}}, "HISS against HSE06": {"on_each_member's_sign": {"agree": 3, "disagree": 0}, "on_each_pair's_order": {"agree": 2, "disagree": 0, "too_close_to_tell": 1}, "mean_difference": 0.123, "mean_absolute_difference_as_percent_of_the_mean_size": 2.3, "mean_absolute_difference_in_changes_between_members_as_percent_of_their_mean_size": 10.6}, "r²SCAN against HSE06": {"on_each_member's_sign": {"agree": 3, "disagree": 0}, "on_each_pair's_order": {"agree": 2, "disagree": 0, "too_close_to_tell": 1}, "mean_difference": 1.26, "mean_absolute_difference_as_percent_of_the_mean_size": 24.0, "mean_absolute_difference_in_changes_between_members_as_percent_of_their_mean_size": 23.5}}}, {"quantity": "the energy that passivation takes up, in eV, with atoms exchanged with their elements and the Fermi level at mid-gap in amorphous InGaZn₄O₇", "methods_and_checks": ["Plane-wave PAW DFT, with waves that fade out about a cutoff of 510 eV and end at 561, the one k-point (¼, ¼, ¼) and 0.01 eV of Gaussian smearing. The meta-GGA r²SCAN and the screened hybrid HSE06 each relaxed all the atoms, at a fixed lattice. The learned potential PET-MAD proposed the forms. Each defect is in its lowest held charge, and a group such as OH is whole unless a note says otherwise. A layer's band edges are calculated apart, in the same functional on a k-mesh, and lined up by the potential at its inner atoms. They are the bulk material's, and lack a thin layer's confinement, though a monolayer's are those of the lone sheet. A crystal's have r²SCAN's shift from spin–orbit coupling, which nothing else has, and a glass's lie in the tails of its bands. Against 10 measured activation energies of H₂'s reaction with dangling bonds and of the H's loss, with zero-point terms, HSE06 was 0.35 eV off on average (16% of their size). That missed our marks, but beat predicting no change between like cases. The others' mean misses were: HISS 0.36 eV (17%), r²SCAN 0.39 eV (18%). At the Si and Ge of a channel, its barriers counted from H₂ in the gas were on average 0.33 eV too low (21%), and its energies to free an H atom 0.48 eV too high (18%). Some of the measured barriers count from H₂ dissolved in the oxide, which could move that first error by 0.1 eV (6%) either way. Those are all in Si, SiGe, SiC or SiO₂, and no other material's, passivant's or step's energy was checked. r²SCAN's anharmonic X–H stretches were on average 2.6% from 12 measured ones, some of them on free surfaces. That failed our check, as it did no better between like cases than predicting no change. Against 10 measured levels of dangling bonds at Si and SiC under SiO₂, HSE06 was 0.58 eV off on average (28% of the gap). That failed our check, as it did no better between like cases than predicting no change. On Si its +1/0 levels were on average 0.31 eV too low (28%), and its 0/−1 levels 0.13 eV too high (12%). On SiC those of a C adatom over a second-layer C, which may not be the measured centre, were 2.01 eV too high (62%). Against 46 measured levels of main-group defects in bulk crystals, placed in the middle of such stacks' channels, HSE06 gave a value for 43, and was 0.13 eV off on average (7% of the gap). That missed our marks, but beat predicting no change between like cases. Against 24 measured levels of transition metals placed likewise, HSE06 was 0.18 eV off on average (13% of the gap). That passed our check. Against 9 measured levels in insulators, which are less surely assigned, HSE06 gave a value for 7, and was 0.54 eV off on average (8% of the insulator's calculated gap), mostly too low. That missed our marks, but beat predicting no change between like cases. Against 36 measured valence offsets at insulators, HSE06 was 0.73 eV off on average (36% of their size), mostly too low. That missed our marks, but beat predicting no change between like cases. HSE06's isotropic hyperfine couplings were a median of 22% from 9 measured ones. That missed our marks, but beat predicting no change between like cases."], "members": [{"member": "at a depth of 0.2 Å (O236, which was bonded to two Hf and one Zn)", "note": "At mid-gap HSE06 has the charge +2 when bare, and 0 with the passivant. Bare: In HSE06's charge +2 every held start rebonded, so that the defect left the site at which it was made, or spread into the glass. A level to a charge that stayed includes that rearrangement, which needn't be undone when the carrier returns. Bare: In HSE06's charge +1 the stack has rebonded well beyond the defect, and an atom over 5 Å away has moved by over 1 Å. Its energy and levels include that rearrangement.", "HSE06": -3.14, "HISS": -3.58, "r²SCAN": -4.3}, {"member": "at a depth of 1.0 Å (O191, which was bonded to two Hf and one Zn)", "note": "At mid-gap HSE06 has the charge +2 when bare, and 0 with the passivant. Bare: In HSE06's charge +2 every held start rebonded, so that the defect left the site at which it was made, or spread into the glass. A level to a charge that stayed includes that rearrangement, which needn't be undone when the carrier returns.", "HSE06": -3.98, "HISS": -4.33, "r²SCAN": -5.14}, {"member": "at a depth of 1.8 Å (O238, which was bonded to three Hf)", "note": "At mid-gap HSE06 has the charge +2 when bare, and 0 with the passivant. Bare: In HSE06's charge +2 every held start rebonded, so that the defect left the site at which it was made, or spread into the glass.", "HSE06": -3.99, "HISS": -4.34, "r²SCAN": -4.96}], "agreement": {"margin": 0.05, "all methods": {"on_each_member's_sign": {"agree": 3, "disagree": 0}, "on_each_pair's_order": {"agree": 2, "disagree": 0, "too_close_to_tell": 1}}, "HISS against HSE06": {"on_each_member's_sign": {"agree": 3, "disagree": 0}, "on_each_pair's_order": {"agree": 2, "disagree": 0, "too_close_to_tell": 1}, "mean_difference": -0.38, "mean_absolute_difference_as_percent_of_the_mean_size": 10.3, "mean_absolute_difference_in_changes_between_members_as_percent_of_their_mean_size": 10.6}, "r²SCAN against HSE06": {"on_each_member's_sign": {"agree": 3, "disagree": 0}, "on_each_pair's_order": {"agree": 2, "disagree": 0, "too_close_to_tell": 1}, "mean_difference": -1.1, "mean_absolute_difference_as_percent_of_the_mean_size": 29.6, "mean_absolute_difference_in_changes_between_members_as_percent_of_their_mean_size": 22.4}}}]}